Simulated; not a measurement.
{"formula": "BaZn2(PO4)2", "space_group": "P2_1/c", "property": "lattice thermal conductivity", "of": {"temperature_K": 300}, "method": {"name": "the phonons' Boltzmann equation with three-phonon, four-phonon and isotope scattering, and wave-like tunnelling between branches, on forces from r²SCAN", "program": "The DFT code, and phono3py 4.13, with our own scripts for the force constants, the four-phonon rates and the isotopes' scattering", "known_error": "In our test of r²SCAN near 300 K on 44 crystals that are bonded in three dimensions, it lay typically 13% above single crystals' measured values and 50% above polycrystals', and one in ten was off by a factor of 2. Our first tests had four-phonon rates from the quartic constants alone. With this record's method, on r²SCAN's or r²SCAN+rVV10's forces from the DFT code, 68 crystals' conductivities near 300 K lay a median of 12% above their measured values, and missed them by a factor of 1.3 on average. Most of those have no molecular ion."}, "notes": ["The conductivity is a mean over directions, for the perfect lattice as it is at 0 K, whether or not that survives to this temperature.", "The force constants were fitted to the forces in 70 randomly displaced supercells, with Born charges found by perturbation theory with r²SCAN.", "The strongest bonds set the cubic forces' share, which says little of a loosely held atom.", "The carriers' medians are weighted by the heat that each mode carries, and that of the free path needn't be the product of the other two. These medians follow whichever modes still carry the heat, so more scattering can raise them.", "Branches are counted from the lowest at each wavevector.", "The phonons' mesh has 75 wavevectors, and a listed mode's share of the heat is that of all its equivalent wavevectors together. The modes nearest Γ also stand for the longer waves that the mesh misses, so their shares, and those of the lowest frequencies, depend on the mesh.", "Tunnelling between branches is in the conductivity, and is left out of the shares of the heat and of the medians.", "An element's sites are numbered in the order in which the structure lists them.", "Wavevectors q are in the reciprocal axes of the conventional cell.", "The remaining notes are on the crystal's structure and ground state.", "The gap in r²SCAN is typically 20 to 30% too narrow, by our tests."], "values": {"conductivity_W_per_m_K": 1.5, "conductivity_by_axis_W_per_m_K": {"a": 1.5, "b": 1.4, "c": 1.5}, "principal_conductivities_W_per_m_K": [1.3, 1.4, 1.7], "isotopically_pure_conductivity_W_per_m_K": 1.5, "conductivity_in_100_nm_grains_W_per_m_K": 1.2, "conductivity_by_axis_within_one_100_nm_grain_W_per_m_K": {"a": 1.1, "b": 1.1, "c": 1.2}, "frequency_below_which_heat_is_carried_in_100_nm_grains_cm-1": {"50%": 38, "90%": 107}, "percent_of_heat_by_the_lowest_three_branches_in_100_nm_grains": 70, "lattice_thermal_diffusivity_mm2_per_s": 0.76, "isochoric_heat_capacity_MJ_per_m3_K": 1.93, "heat_carriers": {"median_free_path_nm": 26, "median_speed_km_per_s": 2.2, "median_lifetime_ps": 12, "percent_of_heat_capacity_that_carries_half_the_heat": 0.47}, "frequency_below_which_heat_is_carried_cm-1": {"50%": 34, "90%": 91}, "percent_of_heat_by_frequency_cm-1": {"0 to 20": 12, "20 to 40": 51, "40 to 60": 17, "60 to 80": 6, "80 to 100": 5, "100 to 120": 2, "120 to 140": 2, "over 140": 4}, "percent_of_heat_by_branch": {"1": 31, "2": 35, "3": 12, "4": 1, "5": 1, "6": 1, "7 to 156": 20}, "modes_that_carry_the_most_heat": [{"branch": 2, "at": "q = (0, 0, 1/5)", "equivalent_wavevectors": 2, "frequency_cm-1": 20, "speed_km_per_s": 2.7, "lifetime_ps": 50, "percent_of_heat": 6.3}, {"branch": 2, "at": "q = (1/5, 0, 0)", "equivalent_wavevectors": 2, "frequency_cm-1": 21, "speed_km_per_s": 2.8, "lifetime_ps": 35, "percent_of_heat": 5.1}, {"branch": 1, "at": "q = (0, 1/3, 0)", "equivalent_wavevectors": 2, "frequency_cm-1": 27, "speed_km_per_s": 2.3, "lifetime_ps": 28, "percent_of_heat": 4.7}, {"branch": 1, "at": "q = (0, 1/3, 1/5)", "equivalent_wavevectors": 4, "frequency_cm-1": 33, "speed_km_per_s": 2.4, "lifetime_ps": 16, "percent_of_heat": 4.1}, {"branch": 2, "at": "q = (0, 1/3, 1/5)", "equivalent_wavevectors": 4, "frequency_cm-1": 34, "speed_km_per_s": 2.4, "lifetime_ps": 14, "percent_of_heat": 3.8}, {"branch": 2, "at": "q = (0, 1/3, 0)", "equivalent_wavevectors": 2, "frequency_cm-1": 33, "speed_km_per_s": 2.5, "lifetime_ps": 16, "percent_of_heat": 3.3}, {"branch": 1, "at": "q = (0, 0, 1/5)", "equivalent_wavevectors": 2, "frequency_cm-1": 16, "speed_km_per_s": 2.4, "lifetime_ps": 34, "percent_of_heat": 3.2}, {"branch": 3, "at": "q = (0, 0, 1/5)", "equivalent_wavevectors": 2, "frequency_cm-1": 30, "speed_km_per_s": 3.9, "lifetime_ps": 11, "percent_of_heat": 2.9}], "heat_capacity_weighted_anharmonic_linewidth_percent_of_frequency": 3.1, "cubic_forces_at_classical_thermal_displacements_percent_of_harmonic": 14, "four_phonon_percent_of_heat_carrying_phonons_scattering": 7, "tunnelling_percent_of_conductivity": 21}, "structure": {"cell": {"a": 8.594, "b": 9.773, "c": 9.141, "beta": 91.41}, "sites": [["Ba", "4e", 0.2466, 0.0843, 0.1041], ["Zn", "4e", 0.085, 0.6814, 0.0586], ["Zn", "4e", 0.4271, 0.0745, 0.7102], ["P", "4e", 0.0578, 0.0888, 0.742], ["P", "4e", 0.4528, 0.7029, 0.0734], ["O", "4e", 0.0058, 0.0513, 0.3076], ["O", "4e", 0.045, 0.6328, 0.6294], ["O", "4e", 0.0521, 0.1921, 0.6159], ["O", "4e", 0.226, 0.0799, 0.8042], ["O", "4e", 0.297, 0.6528, 0.0096], ["O", "4e", 0.4216, 0.1933, 0.5443], ["O", "4e", 0.4446, 0.6462, 0.6237], ["O", "4e", 0.4947, 0.1111, 0.2962]], "relaxed_in": "r²SCAN", "starting_structure": "a measured one from the Crystallography Open Database"}, "ground_state": {"method": "r²SCAN", "program": "dft", "energy_above_hull_meV_per_atom": 0, "magnetic_order": "none"}, "notes_on_the_results": {"notes": ["The isotopes' scattering is by Tamura's formula, with each atom's density of modes from our own sum over 6,410 wavevectors, in place of phono3py's widths.", "The four-phonon rates are our own sum of the golden rule. Beside the quartic constants, their amplitude has the cubic ones in second order, which cancel much of the quartic term where stiff bonds swing.", "Resonances, which the three-phonon rates already count, are subtracted from the four-phonon ones, and a rate that then falls below zero is set to zero.", "The direction of the lowest principal value lies 37° from the normal to b and c.", "The mean conductivity may not be converged, since in the relaxation-time approximation it changes by 10% between a coarser mesh of phonons and this one.", "The values by direction may not be converged either, since the mesh of phonons has only 75 wavevectors.", "The conductivity would be 6% higher without four-phonon scattering, and unchanged in the relaxation-time approximation.", "Our own correction for the longest sound waves, which phono3py's mesh samples poorly, gives 17% of the conductivity.", "The grains' walls are taken to scatter every phonon. The conductivity in grains includes 0.30 W/(m K) of tunnelling, which was calculated again with the walls' scattering added to the modes' widths. The values by axis within one grain include tunnelling.", "Tunnelling isn't calculated again for the mean values without four-phonon scattering and with one isotope of each element, but is held at 0.30 W/(m K).", "By the fitted force constants, the lowest optical mode at Γ is 50 cm⁻¹, with 46% of its kinetic energy on O (18% on O2), 33% on Zn (21% on Zn2 and 13% on Zn1) and 14% on P; and the lowest mode of the waves that double the cell, at q = (1/2, 0, 0), is 35 cm⁻¹, moving the atoms mostly along c, with 35% of its kinetic energy on Ba, 30% on O (11% on O2), 23% on Zn (22% on Zn1) and 13% on P (12% on P1). Under 40 cm⁻¹ the fit can be off by tens of cm⁻¹, and can hide a weak instability. A mode can be low because its atoms are heavy, so these shares needn't show which atom is held most loosely.", "A separate calculation of its harmonic spectrum, by frozen waves, found no imaginary mode at its own wavevectors."]}, "run_times": {"this_property": ["Drawing of randomly displaced supercells: 12 s on 4 vCPUs (AMD EPYC).", "r²SCAN single point, 74 runs: from 10 s (156 atoms, 1 k-point) to 80 s (260 atoms, 4 k-points) on 16 vCPUs (AMD EPYC), summing to 38 min.", "r²SCAN DFPT permittivity and Born charges with their ground state (52 atoms, 16 k-points, further k-points of its own for the field's response): 53 s on 16 vCPUs (AMD EPYC).", "phono3py and our own script, phonon Boltzmann transport with three-phonon scattering and randomly sampled four-phonon processes, after a fit of force constants to given forces (52 atoms, 75 three-phonon q-points): 27 min on 16 vCPUs (AMD EPYC).", "Together these used 18 vCPU-hours."]}}